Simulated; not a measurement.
{"formula": "CrCoRh2", "space_group": "I4/mmm", "property": "magnetic ground state among collinear orders", "method": {"name": "r²SCAN", "program": "dft", "known_error": "On metals of V to Ni other than oxides and halides in our tests, it told rightly whether a magnet has a net moment or is an antiferromagnet in 82 of 96, made strong magnets' net moments 14% too large on average, and gave moments to 13 of 22 that have no magnetic order. Its competing phases and elements may have used any of our builds. Put on one zero, their energies agreed within 0.13 meV per atom in nine of ten, but about one magnetic run in fifty ended in another state."}, "notes": ["The moments are spins alone, and a site's is that within a sphere whose radius is about 0.4 of its atom's shortest bond.", "Moments that are too large can reverse the polarisation's sign, as they do in iron.", "r²SCAN puts the magnetic metals Cr, Fe and Co too low in energy beside many of their compounds, so one that has been made can seem unstable, most of all where that element is among its competing phases.", "In our tests r²SCAN made most magnetic metals' net moments too large, a few by over half. A weak moment can be several times too large, and even a large one may not be real."], "caution": "Some of these results are doubtful; see the notes after them.", "values": {"magnetic_order": "ferrimagnetic", "kind_of_order_is_decided_in_this_method": true, "net_moment_μB_per_formula_unit": 0.22, "magnetisation_T": 0.049, "site_moments_μB": {"Cr": -2.85, "Co": 2.18, "Rh": 0.62}, "spin_polarisation_at_fermi_level_percent": -37, "list_of_orders": [{"order": "the ground state's order (spins opposed in all of the Co–Cr pairs at 2.68 Å, all at 3.61 Å and none of the Cr–Cr pairs at 3.79 Å)", "energy_meV_per_magnetic_atom": -203}, {"order": "spins opposed in all of the Co–Cr pairs at 2.68 Å, none at 3.61 Å and none of the Cr–Cr pairs at 3.79 Å", "energy_meV_per_magnetic_atom": -130}, {"order": "spins opposed in half of the Co–Cr pairs at 2.68 Å, none at 3.61 Å and all of the Cr–Cr pairs at 3.79 Å", "energy_meV_per_magnetic_atom": -110}, {"order": "parallel spins", "energy_meV_per_magnetic_atom": 0}]}, "structure": {"cell": {"a": 3.857, "c": 7.076}, "sites": [["Cr", "2a", 0, 0, 0], ["Co", "2b", 0, 0, 0.5], ["Rh", "4d", 0, 0.5, 0.25]], "relaxed_in": "r²SCAN", "starting_structure": "a calculated one from the Alexandria database"}, "ground_state": {"method": "r²SCAN", "program": "dft", "energy_above_hull_meV_per_atom": 46}, "notes_on_the_results": {"notes": ["By their coarse meshes of k-points, the list's energies can be several meV off.", "The polarisation is averaged over about 0.1 eV, and is negative since it favours the minority spin.", "Spins are opposed in all of the Co–Cr pairs at 2.73 Å and in all at 3.54 Å.", "This is the lowest state found from 11 collinear starts. The list's distances and energies, per Cr or Co atom, are from rougher runs with fewer k-points, on the structure relaxed from parallel spins. With the two compared states relaxed and with the full k-points, this state lies 215 meV per Cr or Co atom below parallel spins. The list leaves out further states, from −104 up."]}}